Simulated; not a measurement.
{"fragment": "CH2CHC", "formula": "C3H3", "face": "IrSi(011)", "about": "Part of a network of reactions for the thermal atomic layer deposition of IrSi on itself. The slab was cut from the crystal at rev-vdW-DF2's lattice (a = 5.556, b = 3.295, c = 6.265 Å), and is 7.4 Å thick, with its lowest 50% of atoms held and Si outermost. In rev-vdW-DF2 it had the lowest surface energy, by only 1 to 3%, of 38 endings of 9 low-index faces that aren't polar, each in its smallest cell, at chemical potentials midway between those of the film's equilibria with its two neighbouring solids. In rev-vdW-DF2's tests of this slab with Cl, CO and an adatom, a finer k-mesh than the energies' moved an energy of adsorption by up to 0.03 eV (1.6%), and more held layers by 0.07 eV (4.1%), where the percentages are of those energies' mean size.", "method": "Plane-wave PAW DFT. rev-vdW-DF2 made the structures and vibrations, from starts that learned potentials proposed, and r²SCAN+rVV10, optB88-vdW and RPBE are single points on those structures. optB88-vdW is close kin to rev-vdW-DF2, so their agreement shows little, and RPBE has no dispersion, so it binds large fragments too weakly. A star marks what is adsorbed. Each fragment is alone in its cell on a clean face, where a film that grows is crowded and rough. Energies are electronic, with no zero-point energy unless they say so. The slab is Ir48Si48, with its lowest 48 atoms held, in a cell of 1.57 nm² by 22.5 Å, with a dipole correction. Its k-mesh is 2×2 shifted for structures and 2×2 shifted for energies, which are extrapolated from a Gaussian smearing of 0.2 eV. Each energy had a search for lower electronic states. rev-vdW-DF2's also tested for a magnet, and the other methods have spin only where it found one. Free molecules and solids were relaxed in rev-vdW-DF2 too, in cells and meshes of their own, and each method has one cutoff for them and the slab. Atoms count as bonded within 1.22 times the sum of their covalent radii plus 0.1 Å, and hollows of different stacking aren't told apart. Wavenumbers are with the slab held still, so by the reduced mass the stretch of a bond to one of its atoms is too low, by up to about half where that atom is much the lighter.", "search": "The learned potential PET-MAD relaxed 112 starts, which were made by docking it at random sites. It then tried 64 changes to the lowest. Another learned potential relaxed 144 more starts. DFT relaxed 5 of the proposed structures.", "known_errors": ["Against 9 binding energies of H, O and small molecules on Ru, Rh and Ir, derived from measurements, the mean absolute error was 0.33 eV (29% of the mean size) in rev-vdW-DF2, 0.49 (43%) in r²SCAN+rVV10, 0.33 (29%) in optB88-vdW and 0.29 (25%) in RPBE. In rev-vdW-DF2, all of them were too strong. RPBE's error is mostly that of NH₃ and two alkanes, which it binds too weakly or not at all. In rev-vdW-DF2, 7 differences between them of over 0.2 eV (0.61 on average) were 25% off, and 100% had the right sign. So rev-vdW-DF2 missed our pass mark (0.2 eV and 25%, with differences under 50% off and 85% right in sign). Trends between faces are barely tested. No measured case had a halogen, a precursor or a large ligand, or was on Mo or a compound.", "A random 75 early fragments were searched again, about three times as hard and from another seed. In rev-vdW-DF2 that found a state over 0.1 eV lower (3% of a mean formation energy) in 6 of them, by at most 0.8 eV. The larger ones among them had had about 50 to 65 starts on PET-MAD, where later ones have 112."], "formation_energy_eV": {"reaction": "3 CH4(g) → CH2CHC* + 4.5 H2(g)", "rev-vdW-DF2": 3.27, "r²SCAN+rVV10": 3.64, "optB88-vdW": 3.24, "RPBE": 4.15, "range": "0.91 eV, 25% of their mean size (0.40 eV without RPBE)", "signs": "agree"}, "in_rev-vdW-DF2": {"bonded": "C to 2 Ir; C to 1 Si", "bonds_to_the_slab_Å": {"C1–Ir(s)": [2.01, 2.04], "C4–Si(s)": [1.91]}, "own_bonds_Å": {"C1–C2": 1.34, "C2–H3": 1.1, "C2–C4": 1.51, "C4–H5": 1.1, "C4–H6": 1.1}, "bader_charge_e": -0.91, "bader_charges_e": {"C1": -0.37, "C2": -0.02, "H3": 0.04, "C4": -0.61, "H5": 0.03, "H6": 0.02}, "work_function_eV": {"clean": 4.95, "with_it": 4.82}, "d_band_centre_of_the_bonded_atoms_when_clean_eV": -2.11, "largest_move_of_a_slab_atom_Å": 0.34, "poses_and_their_eV_above_it_on_the_structures_mesh": [["C to 2 Ir; C to 1 Si", 0.0], ["C to 2 Ir; C to 1 Si", 0.04], ["C to 2 Ir and 1 Si; C to 1 Ir; C to 1 Si", 0.35], ["C to 1 Ir and 1 Si; C to 1 Si", 0.36], ["C to 2 Ir and 1 Si; C to 1 Si", 0.52]], "structure_Å": "C1 0.00 0.00 0.91; C2 -0.71 -0.41 1.97; H3 -0.30 -1.17 2.65; C4 -2.14 0.04 2.13; H5 -2.24 1.06 2.55; H6 -2.73 -0.66 2.74; Ir(s) -0.55 1.19 -0.66; Ir(s) 1.52 -0.58 -0.27; Si(s) -2.61 0.06 0.27"}, "run_times": ["a search for a fragment's poses with the learned potential PET-MAD (102 atoms): 357 s on 16 vCPUs (AMD EPYC).", "relaxations with a learned potential, and not DFT (102 atoms): 14 s on one shared H100.", "rev-vdW-DF2 relaxation of a slab, 6 runs (96 to 102 atoms): 55 to 147 s each on 16 vCPUs (AMD EPYC, Intel Xeon).", "rev-vdW-DF2 single point on a slab, with a search for lower electronic states, 3 runs (96 to 102 atoms): 24 to 294 s each on 16 vCPUs (AMD EPYC).", "r²SCAN+rVV10 single point on a slab, with a search for lower electronic states, 2 runs (96 to 102 atoms): 126 to 171 s each on 16 vCPUs (AMD EPYC).", "optB88-vdW single point on a slab, with a search for lower electronic states, 2 runs (96 to 102 atoms): 24 to 63 s each on 16 vCPUs (AMD EPYC, Intel Xeon).", "RPBE single point on a slab, with a search for lower electronic states, 2 runs (96 to 102 atoms): 22 to 40 s each on 16 vCPUs (AMD EPYC).", "rev-vdW-DF2 force constants of an adsorbate by finite differences in the DFT code (102 atoms): 771 s on 16 vCPUs (AMD EPYC)."]}